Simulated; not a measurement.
{"formula": "BaPtCl4", "space_group": "I-4m2", "property": "refractive index and optical absorption", "method": {"name": "r²SCAN+rVV10 by independent particles, moved to HSE06's gap, without excitons, local fields, phonons or spin–orbit coupling", "program": "dft", "known_error": "In our tests on 54 crystals with direct gaps over 1.2 eV, it missed the refractive index measured below the gap by 3% on average, while Abbe numbers were about a quarter too high, and absorption near the edge was often only half the measured."}, "notes": ["If p, d or f levels of Pt form a band edge, spin–orbit coupling mixes them, which can brighten a weak or forbidden transition, though not one that parity forbids, and can shrink the spread between polarisations.", "If this gap lies between the filled and the empty d levels of Pt, excitations within that shell can absorb light far below it.", "The onsets share the error of HSE06's gap. We have no test on such crystals, and in our tests on nine compounds of Pd, Pt or Ir without moments, none an oxide, fluoride or chloride, HSE06 missed the measured gap by 0.3 eV on average, either way.", "Coordinates of k are in the reciprocal axes of the conventional cell.", "The remaining notes are on the crystal's structure and ground state.", "In our tests on compounds of Rh, Ir, Pd, Pt or Au with oxygen or a halogen, the gap in r²SCAN+rVV10 was typically 30 to 50% narrower than HSE06's, which may itself be too wide.", "With spin–orbit coupling a gap in r²SCAN+rVV10 is usually too narrow, so it needn't be nearer the real one than the gap without."], "caution": "Some of these results are doubtful; see the notes after them.", "structure": {"cell": {"a": 6.97, "c": 7.698}, "sites": [["Ba", "2a", 0, 0, 0], ["Pt", "2c", 0, 0.5, 0.25], ["Cl", "8h", 0.2344, 0.7344, 0.25]], "relaxed_in": "r²SCAN+rVV10", "starting_structure": "a calculated one from the Alexandria database"}, "values": {"refractive_index_at_long_wavelengths": 1.8, "electronic_permittivity": 3.22, "refractive_index_at_589_nm": 1.83, "refractive_index_at_589_nm_by_polarisation": {"across c": 1.89, "along c": 1.7}, "birefringence_at_long_wavelengths": 0.181, "birefringence_at_589_nm": 0.198, "abbe_number": 32, "onset_of_direct_absorption_at_1_per_μm_eV": 4.05, "onset_above_band_gap_eV": 0.59, "onset_of_direct_absorption_at_10_per_μm_eV": 5.7, "direct_absorption_at_589_nm_per_μm": 0, "efficiency_of_an_ideal_solar_cell_0.5_μm_thick_by_direct_absorption_percent": 0.3}, "ground_state": {"method": "r²SCAN+rVV10", "program": "dft", "energy_above_hull_meV_per_atom": 77, "magnetic_order": "none"}, "notes_on_the_results": {"notes": ["Every transition is moved up by 1.24 eV, which makes the least direct gap 3.51 eV, as in HSE06. The band gap in HSE06 is 3.46 eV, and without phonons nothing is absorbed between the two.", "The transition across r²SCAN+rVV10's least direct gap, at the zone-boundary point k = (0.5, 0.5, 0), is forbidden or nearly so: its Kane energy 2|p|²/m is under 0.01 eV. No transition at that point up to 3.0 eV higher has a mean Kane energy of 1 eV.", "Direct absorption that is under 1 per μm, but can still matter in a thick piece, begins at the least direct gap of 3.51 eV.", "Some polarisation reaches 1 per μm at 4.02 eV, and at 4.27 eV all of them do, a spread of 0.26 eV. By axis, it is first reached at 4.27 eV across c and 4.02 eV along c.", "Up to 11 eV, the mean ε₂, smoothed by 0.1 eV, has peaks of 0.13 at 4.5 eV, 3.2 at 6.1 eV, 4.1 at 6.9 eV and 3.8 at 9.8 eV.", "Spin–orbit coupling, which is left out, narrows the least direct gap by 0.17 eV, and may move the onsets by as much.", "The remaining notes are on the crystal's structure and ground state.", "Another structure of this formula, one built by analogy in space group Pbcn, lies 41 meV per atom below the crystal."]}, "run_times": {"this_property": ["HSE06 single point with band energies (6 atoms, 75 k-points, bands at 5 k-points): 17 s on 16 vCPUs (Intel Xeon).", "r²SCAN+rVV10 single point with independent-particle optics (6 atoms, 5×5×5 k-mesh, 72 bands, k·p interpolation between the k-points): 36 s on 4 vCPUs (Intel Xeon).", "r²SCAN+rVV10 single point with independent-particle optics (6 atoms, 5×5×5 k-mesh, 1 k-point for the optics, 23 empty bands): 19 s on 4 vCPUs (Intel Xeon).", "Together these used 8.2 vCPU-minutes."]}}